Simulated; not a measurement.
{"title": "Cu dissolved in Ni₂Si", "series": ["Cu in silicides, between the sites", "Cu in silicides, on a metal's site", "Cu in silicides, on a non-metal's site", "Guests in Ni₂Si, between the sites", "Guests in Ni₂Si, on the Ni site", "Guests in Ni₂Si, on the Si site"], "method": "Plane-wave PAW DFT in our DFT code, in a neutral periodic cell of the ideal crystal, of fixed size, at 0 K, with no zero-point energy or spin–orbit coupling. The learned potential PET-OMat-S 1.0 proposed starting structures, and gives none of the values. r²SCAN relaxed them with quicker settings: a 2×2×2 k-mesh, a smearing of 0.2 eV, coarser grids, larger cores for a host's late metals, and plane waves that fade out around 390 eV. r²SCAN's energies are single points at those structures, on a 7×7×6 mesh (interpolated from a coarser one) with that cutoff at 510 eV and a search for lower electronic and magnetic states, and are extrapolated from a smearing of 0.1 eV to none. PBEsol, RPBE and optB86b-vdW gave single points on the coarse mesh, with spin only where r²SCAN has moments and with those structures stretched to each one's own lattice, and take r²SCAN's correction for the mesh.", "definitions": "A solution energy is that of putting one guest atom in the crystal, and is positive where that costs energy. The guest comes from face-centred cubic Cu. A removed host atom goes to a reservoir at either of two limits. Each is where the host meets that pure element (face-centred cubic Ni; diamond-cubic Si) or, if that comes first, where the other element's vacancies cost nothing. Each method has its own limits, which are named as in r²SCAN. These are outer bounds, which ignore antisites, the host's other compounds and any that the guest would form. A relaxation volume is by how much the defect would swell the crystal at a fixed shape (which the bulk modulus also assumes), from the cell's pressure. The strain energy is roughly what that swelling would take off the solution energy, and hasn't been taken off. A route's highest saddle includes the making of any vacancy, and so is its activation energy in equilibrium, along its easiest direction. Routes and sites that aren't listed aren't compared, and may be lower.", "known_errors": "These solution energies haven't been checked against measurements. Interstitials' barriers in compounds haven't been checked against measurements. In compounds, activation energies were on average 51% off the measured ones, and 9 of 10 were too high. That misses our mark for the values. In tests, a final mesh 1.6 times as dense moved 9 solution energies by 0.03 eV on average (0.9% of their size, and 0.06 eV at most). Cells of twice the size moved 15 solution energies by 0.05 eV on average (1.4% of their size, and 0.19 eV at most). VASP in our DFT code's place moved 9 solution energies by 0.01 eV on average (0.3% of their size, and 0.03 eV at most).", "host": {"name": "Ni₂Si", "structure": "Co₂Si type", "space_group": "Pnma (62)", "r²SCAN lattice constants, Å": [4.93, 3.698, 7.01], "r²SCAN bulk modulus, GPa": 219, "supercell": "96 sites, at least 10.19 Å from their images", "formation energy, eV per atom": {"r²SCAN": -0.53, "PBEsol": -0.62, "RPBE": -0.51, "optB86b-vdW": -0.54}, "r²SCAN mean Bader charges, e": {"Ni": -0.28, "Si": 0.56}, "r²SCAN chemical potentials, in eV from the pure elements'": {"Ni-rich": {"Ni": 0.0, "Si": -1.58}, "Si-rich": {"Ni": -0.79, "Si": 0.0}}}, "sites": {"on the Ni site": {"solution energy, eV": {"against pure Ni": {"r²SCAN": 0.76, "PBEsol": 0.81, "RPBE": 0.79, "optB86b-vdW": 0.81}, "Ni-rich": {"r²SCAN": 0.76, "PBEsol": 0.81, "RPBE": 0.79, "optB86b-vdW": 0.81}, "Si-rich": {"r²SCAN": -0.03, "PBEsol": -0.13, "RPBE": 0.02, "optB86b-vdW": 0.01}}, "agreement": "r²SCAN, PBEsol, RPBE and optB86b-vdW put its value against pure Ni from 0.76 to 0.81 eV, a spread of 7% of r²SCAN's value.", "in r²SCAN": {"guest's nearest atoms' distances, Å": {"Si": [2.39, 2.39, 2.51, 2.57, 2.57], "Ni": [2.51, 2.52, 2.52, 2.54, 2.54, 2.64, 2.64, 2.64]}, "guest's Bader charge, e": 0.03, "guest's Bader volume, Å³": 10.4, "guest's moment, μB": 0.0, "relaxation volume, Å³": 1.7, "those distances in the perfect crystal, Å": {"Si": [2.32, 2.32, 2.39, 2.55, 2.55], "Ni": [2.54, 2.54, 2.54, 2.54, 2.56, 2.61, 2.69, 2.69]}, "guest's distance from the site, Å": 0.07, "largest move of a host atom, Å": 0.06, "strain energy of the fixed cell, eV": 0.0, "atoms around the guest (x y z from it, Å)": "Si -1.28 1.89 -0.72; Si -1.28 -1.89 -0.72; Ni 0.65 0.00 2.42; Si 0.84 0.00 -2.37; Ni 2.46 0.00 0.55; Ni -2.46 0.00 0.54; Ni 1.39 1.83 -1.08; Ni 1.39 -1.83 -1.08; Si 1.26 -1.87 1.22; Si 1.26 1.87 1.22; Ni -1.82 0.00 -1.91; Ni -1.04 -1.86 1.56; Ni -1.04 1.86 1.56; Si -1.63 0.00 2.79", "each Wyckoff site's energy over the lowest, with the quicker settings, eV": [["4c", 0.0], ["4c", 0.14]]}}, "on the Si site": {"solution energy, eV": {"against pure Si": {"r²SCAN": 1.4, "PBEsol": 1.56, "RPBE": 1.27, "optB86b-vdW": 1.3}, "Ni-rich": {"r²SCAN": -0.18, "PBEsol": -0.31, "RPBE": -0.27, "optB86b-vdW": -0.31}, "Si-rich": {"r²SCAN": 1.4, "PBEsol": 1.56, "RPBE": 1.27, "optB86b-vdW": 1.3}}, "agreement": "r²SCAN, PBEsol, RPBE and optB86b-vdW put its value against pure Si from 1.27 to 1.56 eV, a spread of 21% of r²SCAN's value.", "in r²SCAN": {"guest's nearest atoms' distances, Å": {"Ni": [2.37, 2.37, 2.37, 2.38, 2.38, 2.42, 2.43, 2.57, 2.63, 2.63], "Si": [2.94, 3.05, 3.05]}, "guest's Bader charge, e": 0.02, "guest's Bader volume, Å³": 10.6, "guest's moment, μB": 0.0, "relaxation volume, Å³": 0.2, "those distances in the perfect crystal, Å": {"Ni": [2.29, 2.29, 2.29, 2.3, 2.32, 2.32, 2.39, 2.55, 2.55, 2.68]}, "guest's distance from the site, Å": 0.11, "largest move of a host atom, Å": 0.12, "strain energy of the fixed cell, eV": 0.0, "atoms around the guest (x y z from it, Å)": "Ni 0.71 1.90 1.23; Ni 0.71 -1.90 1.23; Ni -0.01 0.00 -2.37; Ni -1.18 -1.94 -0.72; Ni -1.18 1.94 -0.72; Ni -0.71 0.00 2.31; Ni 2.40 0.00 0.34; Ni -2.54 0.00 0.34; Ni 1.32 1.89 -1.28; Ni 1.32 -1.89 -1.28; Si -2.24 0.00 -1.90; Si -1.89 1.84 1.53; Si -1.89 -1.84 1.54; Si 2.49 0.00 -1.93; Ni 1.75 0.00 2.82"}}, "added, as an interstitial": {"solution energy, eV": {"r²SCAN": 3.74, "PBEsol": 3.72, "RPBE": 3.41, "optB86b-vdW": 3.53}, "agreement": "r²SCAN, PBEsol, RPBE and optB86b-vdW put it from 3.41 to 3.74 eV, a spread of 9% of r²SCAN's value.", "in r²SCAN": {"form": "The guest lies off the sites, 0.9 Å from the nearest. Empty or shared site: Ni (0.9 Å from the guest). An atom of Ni (2.1 Å from the guest) lies off the sites, 2.05 Å from an atom of Si.", "guest's nearest atoms' distances, Å": {"Ni": [2.14, 2.22, 2.37, 2.37, 2.45, 2.51], "Si": [2.33, 2.33, 2.46, 2.78, 2.78]}, "guest's Bader charge, e": -0.07, "guest's Bader volume, Å³": 9.9, "guest's moment, μB": 0.0, "relaxation volume, Å³": 17.8, "atoms around the guest (x y z from it, Å)": "Ni 0.31 0.00 -2.12; Ni -1.05 0.00 1.95; Si -1.29 1.89 0.48; Si -1.29 -1.89 0.48; Ni 1.13 1.95 0.74; Ni 1.13 -1.95 0.74; Ni 2.42 0.00 -0.38; Si 1.50 0.00 1.95; Ni -2.50 0.00 -0.23; Si 1.34 1.85 -1.58; Si 1.34 -1.85 -1.58; Ni -1.44 1.78 -1.89; Ni -1.44 -1.78 -1.89", "strain energy of the fixed cell, eV": 0.21}}}, "compared": {"Ni-rich": {"lowest of these sites": {"r²SCAN": "Si site", "PBEsol": "Si site", "RPBE": "Si site", "optB86b-vdW": "Si site"}, "each route's highest saddle over the guest on its lowest site, eV": {"as an interstitial": {"r²SCAN": 4.35, "PBEsol": 4.51, "RPBE": 4.03, "optB86b-vdW": 4.23}, "by Ni vacancies": {"r²SCAN": 3.24, "PBEsol": 3.56, "RPBE": 3.17, "optB86b-vdW": 3.36}}, "lowest of these routes": {"r²SCAN": "by Ni vacancies", "PBEsol": "by Ni vacancies", "RPBE": "by Ni vacancies", "optB86b-vdW": "by Ni vacancies"}}, "Si-rich": {"lowest of these sites": {"r²SCAN": "Ni site", "PBEsol": "Ni site", "RPBE": "Ni site", "optB86b-vdW": "Ni site"}, "each route's highest saddle over the guest on its lowest site, eV": {"as an interstitial": {"r²SCAN": 4.2, "PBEsol": 4.33, "RPBE": 3.75, "optB86b-vdW": 3.91}, "by Ni vacancies": {"r²SCAN": 1.5, "PBEsol": 1.5, "RPBE": 1.34, "optB86b-vdW": 1.43}}, "lowest of these routes": {"r²SCAN": "by Ni vacancies", "PBEsol": "by Ni vacancies", "RPBE": "by Ni vacancies", "optB86b-vdW": "by Ni vacancies"}}}, "run_times": ["r²SCAN relaxation of the perfect supercell, in our DFT code (96 atoms): 31 s on 16 vCPUs (AMD EPYC).", "r²SCAN single points at the full cutoff, on the fine mesh with a search for lower electronic states, and on the coarse mesh, in our DFT code, 10 runs (96 to 97 atoms): 29 to 52 s each on one H100.", "single points in PBEsol, RPBE, optB86b-vdW, in our DFT code, 4 runs (96 to 97 atoms): 16 to 50 s each on one H100.", "relaxations of a reference crystal or molecule in each functional, in our DFT code, 8 runs (1 to 12 atoms): 6 to 52 s each on 8 vCPUs (AMD EPYC).", "a search for single sites' forms with the learned potential PET-OMat-S 1.0, which only proposes structures, 2 runs (96 atoms): 64 to 102 s each on 4 vCPUs (AMD EPYC).", "r²SCAN relaxations of one site, in our DFT code, 2 runs (96 atoms): 34 to 63 s each on 8 vCPUs (AMD EPYC).", "a search for forms and paths with the learned potential PET-OMat-S 1.0, which only proposes structures (97 atoms): 1,171 s on 8 vCPUs (Intel Xeon).", "a stretch of the search for the lowest path, which is many r²SCAN relaxations and elastic bands, in our DFT code (97 atoms): 406 s on one H100."]}